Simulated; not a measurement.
{"material": "amorphous SiO₂/largely crystalline HfO₂ with an oxide layer of 50% Gd and 50% Ti", "family": "dipole layers between amorphous silica and largely crystalline hafnia", "design": {"dopant": "Gd", "codopant": "Ti", "share": 50}, "added_cations_1e14_per_cm2": {"Gd": 3.63, "Ti": 3.63}, "method": "Learned potentials made this structure. NEP89 quenched the two films, and PET-MAD relaxed them, and then, with every mass set to 25 u, melted the middle of the stack at 5000 K, held it at 3200 K for 4.5 ps, cooled it to 1400 K in 9 ps and then to 100 K, and relaxed it. r²SCAN in VASP at 420 eV (PAW, Γ point, dipole correction) then relaxed it for up to 12 steps, towards 0.12 eV/Å. Atoms tagged 0 stayed where the potentials put them, and those tagged 2 moved as one body. A threshold shift is the vacuum step of a blank, which is the same stack with a layer of HfO₂, less this stack's. The learned potential is poor for open 4f shells, so it melted Y in place of Gd, and only the DFT relaxation tells the two apart. There Gd is trivalent, with its 4f electrons held in the core, so their levels are left out of the gap. Our DFT code has no PAW file of Eu, Gd or Yb with 4f in the core, so VASP calculated these cells. The undoped ones are our DFT code's.", "check_against_measurements": "This method missed its check: for six elements, differences between mean shifts were 0.32 V off, where 0.25 was allowed and predicting no change gives 0.44. That supports a large change's direction, and not its size. The other quantities are unchecked. Measured with Gd alone, in other stacks: about −0.35 V from a cap of unknown dose, though +0.11 V without the gate's silicon overlayer (Caraveo-Frescas et al., Applied Physics Letters, 2012). Measured with Ti alone, in other stacks: about +0.25 V for 1 nm of its oxide (Maeng et al., Applied Physics Letters 96, 082905, 2010).", "limits": "There is no silicon channel, gate metal or fixed charge, and the layer was put at the interface by hand. The potentials have no explicit long-range electrostatics. PET-MAD's energies favour large dipoles more than r²SCAN's do, so it probably exaggerates differences between layers. The slab's free faces can set its gap. The melt's height is fixed by an assumed volume for each oxide, which the added thickness mostly repeats.", "note": "This is one small glass. Its step scatters from glass to glass by 0.6 to 1.2 V, depending on the layer, so only the mean of many is a prediction. A state's shares are of its weight inside VASP's PAW spheres, and another division would give other shares.", "zero_of_the_shifts": "The blank only adds HfO₂ to HfO₂, which should shift nothing, yet its vacuum step lies 0.26 ± 0.05 V from that of the stack with no layer, for an unknown cause. So the zero of these shifts is unsure by about that much, and those from the blank were mostly more negative than the measured ones.", "threshold_shift_of_all_cells_V": {"mean": -0.309, "standard_error": 0.072, "cells": 126, "mean_from_the_stack_with_no_layer": -0.04}, "r2SCAN": {"vacuum_step_hafnia_less_silica_eV": -1.312, "slab_gap_eV": 3.387, "highest_filled_state_shares": {"O": 0.96, "Si": 0.0, "Hf": 0.03, "Ti": 0.01, "Gd": 0.0}, "lowest_empty_state_shares": {"O": 0.08, "Si": 0.0, "Hf": 0.02, "Ti": 0.89, "Gd": 0.0}, "threshold_shift_V": -0.149, "largest_force_left_eV_per_angstrom": 0.333, "dopants": {"Gd": {"effective_coordination_number": 5.78, "oxygen_bond_angstrom": 2.307, "share_of_its_oxygens_on_Si": 0.35, "share_of_its_oxygens_on_Hf": 0.57}, "Ti": {"effective_coordination_number": 3.97, "oxygen_bond_angstrom": 1.857, "share_of_its_oxygens_on_Si": 0.5, "share_of_its_oxygens_on_Hf": 0.44}}, "Si_O_Si_bridges": 42, "oxygens_on_one_Si": 12, "O_O_bonds": 0}, "structure_from_the_learned_potentials": {"cell_angstrom": [10.5, 10.5, 29.0], "elements": "O Si O O O O O O O O O O O Si Si Si O O Si Si O O O O Si Si O Si Si O Si O Si O O O O Si O Si Si O O O Si O O O O O Si O O O O O O O Si O Si O Si O O Si Si Si Si O O O Hf O O Hf Hf O O O O O O O O O O O O Hf O O O Hf O Hf O O O O O O Hf O Hf O O Hf Hf Hf O O Hf O O O Hf Hf O O O O Hf O Hf Hf O Hf O Hf O Hf O O Hf Hf O O O Hf O O O Hf O Ti Ti O O Gd Gd Ti O O O Gd O O O O O O Gd Ti O O", "tags": "0110011100010000110011011111000110010011100000101001011000011110001100111112112222211121222111121121222111221121222211221121212211222112221112121111111111111111111111", "positions_angstrom": [[9.02, 7.674, 6.066], [8.819, 8.365, 12.274], [3.165, 6.738, 10.754], [6.569, 7.898, 8.676], [5.704, 0.952, 7.717], [2.12, 7.71, 14.015], [4.434, 7.874, 12.52], [2.819, 1.846, 9.293], [7.184, 9.766, 6.128], [5.627, 4.313, 5.5], [6.888, 3.154, 7.384], [1.153, 3.145, 10.773], [9.786, 10.264, 6.025], [10.114, 6.482, 6.404], [3.222, 9.884, 6.346], [6.782, 3.162, 5.756], [6.086, 8.445, 14.735], [7.998, 7.3, 13.247], [4.653, 4.762, 6.765], [9.652, 3.538, 6.04], [5.683, 6.256, 10.431], [0.87, 5.836, 10.613], [3.261, 10.345, 7.898], [5.935, 2.4, 9.76], [7.605, 7.816, 14.791], [2.172, 6.056, 9.644], [1.973, 9.964, 10.237], [0.932, 3.728, 13.817], [9.175, 4.836, 8.662], [6.327, 1.685, 5.266], [5.993, 0.391, 6.194], [6.978, 10.321, 9.939], [4.442, 0.992, 12.99], [0.166, 2.249, 5.899], [3.303, 5.57, 6.341], [10.382, 4.256, 12.665], [5.41, 5.811, 7.731], [2.508, 6.942, 6.758], [4.953, 0.666, 11.469], [3.79, 3.943, 12.663], [7.677, 8.936, 9.386], [2.224, 7.022, 8.35], [3.272, 8.268, 6.266], [9.987, 6.098, 7.996], [8.67, 9.215, 6.556], [1.891, 0.118, 5.725], [8.44, 8.224, 10.67], [4.352, 3.371, 7.602], [7.305, 1.746, 11.85], [10.084, 5.055, 5.594], [0.534, 0.724, 6.428], [9.441, 4.266, 10.138], [1.067, 7.062, 6.046], [3.11, 0.14, 13.304], [7.426, 9.75, 16.853], [8.748, 9.251, 8.178], [8.274, 3.358, 5.184], [9.363, 3.619, 7.624], [5.638, 2.512, 8.191], [3.675, 3.57, 11.102], [6.328, 1.12, 10.696], [4.688, 5.297, 12.648], [0.199, 4.407, 11.099], [4.597, 10.316, 5.626], [0.81, 0.624, 8.058], [6.348, 6.304, 8.931], [2.562, 3.23, 10.003], [4.592, 6.547, 11.594], [2.168, 0.381, 8.947], [7.698, 5.417, 8.926], [8.196, 9.828, 12.665], [2.529, 4.579, 9.078], [0.417, 7.627, 18.413], [3.701, 9.076, 15.707], [7.363, 8.882, 19.939], [2.073, 0.775, 23.383], [2.045, 10.294, 19.732], [9.235, 3.732, 18.149], [3.822, 7.174, 23.814], [3.822, 9.981, 23.755], [7.321, 9.983, 23.763], [7.324, 1.924, 23.814], [3.822, 4.731, 23.76], [9.55, 9.104, 17.933], [7.313, 4.048, 20.048], [2.082, 3.759, 17.932], [9.062, 4.778, 21.807], [2.122, 8.861, 18.318], [9.071, 7.499, 21.999], [9.072, 0.777, 23.385], [5.571, 10.026, 21.802], [10.421, 8.322, 12.656], [3.904, 0.88, 19.849], [5.629, 10.308, 19.646], [0.457, 6.136, 19.836], [2.073, 6.026, 23.387], [0.527, 7.198, 16.267], [1.224, 2.132, 13.905], [9.061, 10.027, 21.801], [0.278, 8.866, 20.158], [7.32, 4.734, 23.768], [5.571, 4.778, 21.806], [5.574, 0.776, 23.387], [0.43, 1.519, 16.385], [5.421, 4.934, 19.665], [3.88, 8.86, 20.192], [3.822, 1.922, 23.813], [0.323, 3.362, 22.287], [0.302, 2.313, 18.343], [2.112, 4.938, 19.65], [2.07, 4.773, 21.805], [3.346, 1.546, 16.136], [3.824, 8.612, 22.284], [2.073, 2.247, 21.996], [5.572, 7.499, 22.002], [2.07, 10.022, 21.8], [3.873, 7.636, 18.602], [9.238, 4.991, 19.677], [0.32, 9.981, 23.753], [0.323, 7.174, 23.813], [5.838, 6.582, 18.576], [5.517, 1.149, 17.916], [0.323, 8.611, 22.283], [7.308, 0.974, 19.909], [7.322, 3.367, 22.29], [9.041, 10.26, 19.655], [7.324, 7.175, 23.816], [3.823, 3.363, 22.287], [0.405, 3.616, 20.111], [9.316, 10.451, 16.253], [0.324, 1.922, 23.812], [9.071, 6.028, 23.39], [5.575, 2.249, 22.001], [8.825, 6.673, 18.668], [7.347, 7.883, 17.898], [5.573, 6.027, 23.391], [9.072, 2.251, 21.999], [0.321, 4.732, 23.758], [3.778, 6.14, 20.005], [3.781, 2.266, 18.263], [3.753, 3.571, 20.088], [2.072, 7.496, 21.998], [0.211, 0.916, 19.897], [7.322, 8.616, 22.287], [4.013, 6.367, 15.653], [4.17, 7.784, 14.628], [1.821, 1.044, 15.269], [4.361, 2.594, 13.331], [7.577, 6.927, 16.135], [7.3, 2.522, 18.343], [5.39, 10.301, 16.121], [0.464, 8.169, 14.694], [0.54, 4.368, 15.202], [5.728, 0.591, 13.967], [2.417, 4.386, 13.412], [2.076, 5.469, 16.121], [5.354, 3.719, 18.09], [8.991, 8.752, 15.014], [9.044, 1.134, 17.989], [2.235, 6.383, 18.091], [2.04, 1.233, 18.347], [5.339, 8.988, 18.05], [2.321, 8.886, 12.042], [7.518, 0.783, 13.392], [8.355, 1.176, 14.919], [0.76, 9.873, 15.239]]}, "structure_after_r2SCAN": {"cell_angstrom": [10.5, 10.5, 29.0], "elements": "O Si O O O O O O O O O O O Si Si Si O O Si Si O O O O Si Si O Si Si O Si O Si O O O O Si O Si Si O O O Si O O O O O Si O O O O O O O Si O Si O Si O O Si Si Si Si O O O Hf O O Hf Hf O O O O O O O O O O O O Hf O O O Hf O Hf O O O O O O Hf O Hf O O Hf Hf Hf O O Hf O O O Hf Hf O O O O Hf O Hf Hf O Hf O Hf O Hf O O Hf Hf O O O Hf O O O Hf O Ti Ti O O Gd Gd Ti O O O Gd O O O O O O Gd Ti O O", "tags": "0110011100010000110011011111000110010011100000101001011000011110001100111112112222211121222111121121222111221121222211221121212211222112221112121111111111111111111111", "positions_angstrom": [[9.02, 7.674, 6.066], [9.026, 8.392, 12.175], [3.204, 6.778, 10.765], [6.569, 7.898, 8.676], [5.704, 0.952, 7.717], [2.353, 7.697, 14.056], [4.589, 7.899, 12.472], [2.826, 1.848, 9.274], [7.184, 9.766, 6.128], [5.627, 4.313, 5.5], [6.888, 3.154, 7.384], [1.149, 3.152, 10.722], [9.786, 10.264, 6.025], [10.114, 6.482, 6.404], [3.222, 9.884, 6.346], [6.782, 3.162, 5.756], [6.305, 8.506, 14.584], [8.25, 7.341, 13.191], [4.653, 4.762, 6.765], [9.652, 3.538, 6.04], [5.707, 6.238, 10.411], [0.906, 5.841, 10.608], [3.261, 10.345, 7.898], [5.943, 2.4, 9.752], [7.848, 7.936, 14.699], [2.209, 6.074, 9.658], [2.007, 9.99, 10.255], [1.043, 3.734, 13.799], [9.175, 4.836, 8.662], [6.327, 1.685, 5.266], [5.993, 0.391, 6.194], [6.992, 10.293, 9.932], [4.662, 1.061, 13.032], [0.166, 2.249, 5.899], [3.303, 5.57, 6.341], [10.475, 4.284, 12.675], [5.41, 5.811, 7.731], [2.508, 6.942, 6.758], [5.044, 0.698, 11.49], [3.866, 3.963, 12.665], [7.697, 8.917, 9.379], [2.224, 7.022, 8.35], [3.272, 8.268, 6.266], [9.987, 6.098, 7.996], [8.67, 9.215, 6.556], [1.891, 0.118, 5.725], [8.532, 8.196, 10.612], [4.352, 3.371, 7.602], [7.441, 1.778, 11.733], [10.084, 5.055, 5.594], [0.534, 0.724, 6.428], [9.451, 4.299, 10.15], [1.067, 7.062, 6.046], [3.39, 0.135, 13.449], [7.699, 9.98, 16.625], [8.748, 9.251, 8.178], [8.274, 3.358, 5.184], [9.363, 3.619, 7.624], [5.638, 2.512, 8.191], [3.674, 3.495, 11.143], [6.398, 1.126, 10.661], [4.769, 5.297, 12.58], [0.222, 4.421, 11.094], [4.597, 10.316, 5.626], [0.81, 0.624, 8.058], [6.348, 6.304, 8.931], [2.584, 3.222, 10.007], [4.648, 6.56, 11.568], [2.168, 0.381, 8.947], [7.698, 5.417, 8.926], [8.447, 9.879, 12.531], [2.616, 4.599, 9.12], [0.724, 7.889, 18.269], [4.075, 8.669, 16.078], [7.718, 9.192, 19.785], [2.418, 1.114, 23.158], [2.377, 10.59, 19.535], [9.603, 4.001, 17.942], [4.167, 7.513, 23.59], [4.167, 10.32, 23.53], [7.666, 10.322, 23.538], [7.669, 2.263, 23.588], [4.168, 5.07, 23.535], [9.817, 9.339, 17.765], [7.653, 4.342, 19.817], [2.422, 4.03, 17.713], [9.408, 5.117, 21.582], [2.384, 9.164, 18.131], [9.417, 7.838, 21.774], [9.417, 1.116, 23.16], [5.916, 10.365, 21.576], [10.642, 8.348, 12.545], [4.254, 1.191, 19.686], [5.973, 10.634, 19.481], [0.798, 6.404, 19.648], [2.418, 6.365, 23.162], [0.639, 7.302, 16.165], [1.434, 2.165, 13.732], [9.407, 10.366, 21.576], [0.602, 9.17, 19.963], [7.666, 5.072, 23.544], [5.917, 5.116, 21.581], [5.919, 1.115, 23.162], [0.768, 1.587, 16.256], [5.756, 5.242, 19.438], [4.161, 9.176, 19.968], [4.168, 2.261, 23.588], [0.668, 3.701, 22.062], [0.629, 2.57, 18.115], [2.452, 5.231, 19.417], [2.415, 5.112, 21.58], [3.66, 1.53, 15.965], [4.17, 8.95, 22.059], [2.418, 2.586, 21.77], [5.918, 7.838, 21.777], [2.415, 10.361, 21.575], [4.163, 7.965, 18.336], [9.583, 5.246, 19.475], [0.666, 10.32, 23.528], [0.669, 7.513, 23.588], [6.186, 6.868, 18.388], [5.818, 1.409, 17.717], [0.668, 8.95, 22.058], [7.652, 1.283, 19.681], [7.668, 3.706, 22.065], [9.37, 10.565, 19.454], [7.669, 7.514, 23.59], [4.168, 3.702, 22.062], [0.756, 3.894, 19.895], [9.597, 10.643, 16.079], [0.67, 2.261, 23.587], [9.416, 6.367, 23.165], [5.92, 2.588, 21.776], [9.148, 6.949, 18.555], [7.686, 8.159, 17.783], [5.919, 6.366, 23.166], [9.418, 2.59, 21.774], [0.667, 5.071, 23.533], [4.099, 6.428, 19.719], [4.13, 2.552, 18.134], [4.086, 3.869, 19.883], [2.418, 7.835, 21.772], [0.527, 1.205, 19.661], [7.667, 8.955, 22.062], [4.383, 6.112, 15.266], [4.455, 7.698, 14.583], [2.115, 1.106, 15.111], [4.495, 2.654, 13.36], [7.855, 7.111, 16.075], [7.63, 2.82, 18.06], [5.544, 10.386, 16.042], [0.639, 8.252, 14.609], [0.696, 4.316, 15.223], [6.013, 0.71, 13.917], [2.512, 4.466, 13.425], [2.272, 5.632, 15.897], [5.655, 4.012, 17.887], [9.223, 8.907, 14.87], [9.357, 1.38, 17.755], [2.525, 6.673, 17.851], [2.395, 1.565, 18.211], [5.744, 9.264, 17.994], [2.486, 8.925, 12.04], [7.792, 0.853, 13.272], [8.744, 1.363, 14.692], [1.032, 9.954, 15.08]]}, "run_times": ["melt and quench of 2 cells with the learned potential PET-MAD, 64 runs (166 atoms): 3,699 to 5,642 s each on 4 vCPUs (AMD EPYC).", "r²SCAN relaxation in VASP, 128 runs (166 atoms): 1,316 to 18,866 s each on 16 vCPUs (AMD EPYC, Intel Xeon).", "HSE06 single point in VASP, 4 runs (166 atoms): 1,279 to 2,992 s each on 16 vCPUs (AMD EPYC, Intel Xeon)."]}